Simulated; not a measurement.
{"formula": "La2CoHfO6", "space_group": "P2_1/c", "property": "band gap", "method": {"name": "HSE06, without phonons or spin–orbit coupling, but for the values that name the coupling", "program": "dft", "known_error": "In our tests on 44 magnetic insulators of 3d metals, HSE06 missed the measured gap, mostly an edge of absorption, by 0.7 eV on average, and was usually too wide."}, "notes": ["Whether the gap is direct is judged in the zone of the magnetic cell, which is twice as large as the crystal's primitive cell and folds its bands.", "Excitations within a partly filled d shell can absorb light far below this gap.", "That is with the moments along c, and is only an estimate, since a magnet's band edges may be other states in the two methods.", "The remaining notes are on the crystal's structure and ground state.", "r²SCAN+U can choose the wrong magnetic order, or give one to a crystal that really has none."], "values": {"band_gap_eV": 4.5, "gap_type": "indirect", "least_direct_gap_eV": 4.59, "band_gap_with_spin_orbit_eV": 4.48, "sizes_of_the_largest_moments_within_atomic_spheres_μB": {"Co": 2.65}}, "structure": {"cell": {"a": 5.658, "b": 5.8, "c": 9.842, "beta": 124.79}, "sites": [["La", "4e", 0.2364, 0.0479, 0.7486], ["Co", "2a", 0, 0, 0], ["Hf", "2d", 0.5, 0, 0.5], ["O", "4e", 0.1566, 0.2007, 0.4506], ["O", "4e", 0.2464, 0.7085, 0.4456], ["O", "4e", 0.3518, 0.0332, 0.2535]], "relaxed_in": "r²SCAN+U (U = 2.3 eV on Co)", "starting_structure": "a calculated one from the Alexandria database"}, "ground_state": {"method": "r²SCAN+U", "program": "dft", "energy_above_hull_meV_per_atom": 2, "band_gap_eV": 3.47, "band_gap_with_spin_orbit_eV": 3.46, "magnetic_order": "antiferromagnetic"}, "notes_on_the_results": {"notes": ["The gap with spin–orbit coupling is HSE06's, less the 0.02 eV that the coupling takes from the gap in r²SCAN+U on this structure."]}, "run_times": {"this_property": ["HSE06 single point with band energies (40 atoms, 12 k-points, bands at 7 k-points, spin-polarised): 2.5 min on 32 vCPUs (AMD EPYC)."]}}